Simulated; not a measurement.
{"formula": "RhZn3Ga", "space_group": "P2_13", "property": "relaxed structure and formation energy", "method": {"name": "r²SCAN", "program": "dft", "known_error": "On alloys and other crystals with few anions or none in our tests, it missed measured formation enthalpies by 0.05 eV per atom and volumes by 1.5% on average. Its competing phases and elements may have used any of our builds. Put on one zero, their energies agreed within 0.13 meV per atom in nine of ten, but about one magnetic run in fifty ended in another state."}, "notes": ["A learned potential took the relaxation's first steps, and DFT finished it. No distortion of lower symmetry was looked for, except any that an order of spins or orbitals brings, so the crystal may be unstable against one.", "The hull is built from a list of measured and predicted phases of these elements, in the same method. Most of those were relaxed by a learned potential and then loosely by DFT, which in a few left the potential's cell as it was.", "In our tests the cohesive energies of 22 transition metals missed by 0.4 eV per atom on average, and a compound carries its elements' errors in proportion.", "The states at the Fermi level are averaged over about 0.1 eV.", "The formation energy is relative to fcc Rh, hcp Zn and α-Ga.", "Our list of phases has no other structure of this formula, so none was compared."], "values": {"formation_energy_eV_per_atom": -0.317, "energy_above_hull_meV_per_atom": 37, "cohesive_energy_eV_per_atom": 2.86, "band_gap_eV": 0.0, "states_at_fermi_level_per_eV_per_atom": 0.21, "unenhanced_sommerfeld_coefficient_mJ_per_K2_per_mol_of_atoms": 0.5, "density_g_per_cm3": 8.6, "volume_Å3_per_atom": 14.24, "magnetic_order": "none", "dimensions_of_bonding": 3, "is_polar": false, "nearest_neighbours_Å": {"Rh–Ga": 2.47, "Rh–Zn": 2.62}, "neighbours": {"Rh": "3 Ga at 2.47 Å and 9 Zn (3 at 2.62, 3 at 2.77 and 3 at 2.81 Å) [distorted icosahedron]", "Zn": "3 Rh (1 at 2.62, 1 at 2.77 and 1 at 2.81 Å), 6 Zn (2 at 2.68, 2 at 2.76 and 2 at 2.85 Å) and 3 Ga (1 at 2.71, 1 at 2.77 and 1 at 2.78 Å)", "Ga": "3 Rh at 2.47 Å and 9 Zn (3 at 2.71, 3 at 2.77 and 3 at 2.78 Å) [distorted icosahedron]"}, "lowest_mixture_of_other_formulas": [{"formula": "Rh2Zn11", "space_group": "I-43m", "share_of_atoms": 0.709, "formation_energy_eV_per_atom": -0.275, "structure_is_from": "the Materials Project"}, {"formula": "RhGa2", "space_group": "Pnma", "share_of_atoms": 0.218, "formation_energy_eV_per_atom": -0.578, "structure_is_from": "OQMD"}, {"formula": "RhGa3", "space_group": "Cmcm", "share_of_atoms": 0.073, "formation_energy_eV_per_atom": -0.449}], "energy_above_that_mixture_meV_per_atom": 37}, "structure": {"cell": {"a": 6.58}, "sites": [["Rh", "4a", 0.3105, 0.3105, 0.3105], ["Zn", "12b", 0.0405, 0.6218, 0.1983], ["Ga", "4a", 0.9357, 0.9357, 0.9357]], "relaxed_in": "r²SCAN", "before_relaxation": {"source": "a calculated one from the Alexandria database", "space_group": "P2_13", "cell": {"a": 6.667}, "sites": [["Rh", "4a", 0.3103, 0.3103, 0.3103], ["Zn", "12b", 0.0406, 0.6217, 0.1986], ["Ga", "4a", 0.9359, 0.9359, 0.9359]]}}, "notes_on_the_results": {"notes": ["No lower state came from starting with parallel spins.", "It has no gap, as the valence and conduction bands overlap, by at least 0.55 eV."]}, "run_times": {"relaxation_and_ground_state": ["The learned potential PET-MAD, first guess at the structure, which DFT may not use (20 atoms): 12 s on 4 vCPUs (AMD EPYC).", "r²SCAN single point, 4 runs (20 atoms): from 26 s (32 k-points, spin-polarised) to 49 s (108 k-points, spin-polarised, light settings) on 4 vCPUs (Intel Xeon), summing to 2.4 min.", "r²SCAN single point (20 atoms, 432 k-points): 9 s on 16 vCPUs (AMD EPYC).", "r²SCAN relaxation (20 atoms, 128 k-points, 5 steps): 30 s on 16 vCPUs (Intel Xeon).", "r²SCAN single point with band energies, 4 runs (20 atoms, 250 k-points): from 19 s (bands at 14 k-points) to 77 s (bands at 163 k-points) on 16 vCPUs (Intel Xeon), summing to 2.5 min.", "Together these used 61 vCPU-minutes."]}}